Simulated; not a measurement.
{"formula": "FeCo5Ga4", "space_group": "P4/mmm", "property": "electric field gradients and quadrupole couplings", "method": {"name": "r²SCAN", "program": "dft", "known_error": "In our tests on 74 crystals, none a known magnet or with a U, 83 quadrupole couplings lay typically 10% from the measured ones, but small ones can be far off, and in four salts with nearly degenerate d orbitals Fe's Mössbauer splittings were mostly 1.6 to 3 times too large."}, "notes": ["The gradients are for atoms at rest. Vzz is the tensor's principal value of largest size. A coupling is the size of eQVzz/h, for the isotope's tabulated quadrupole moment Q (Stone, IAEA, INDC(NDS)-0833, 2021). A site's number counts its element's sites in the structure's order.", "The gradients are those of the magnetic state, whose order, uneven filling of the orbitals or slight distortion can give a site a gradient or an asymmetry that the structure's symmetry forbids. Where it makes a site's atoms differ, the largest is given. An NQR line leaves out the hyperfine field of that order, which would split it.", "The remaining notes are on the crystal's structure and ground state.", "r²SCAN puts the magnetic metals Cr, Fe and Co too low in energy beside many of their compounds, so one that has been made can seem unstable, most of all where that element is among its competing phases.", "r²SCAN can give a metal moments that are too large, or that the real one lacks, and can choose the wrong order."], "caution": "Some of these results are doubtful; see the notes after them.", "structure": {"cell": {"a": 2.885, "c": 13.982}, "sites": [["Fe", "1a", 0, 0, 0], ["Co", "1d", 0.5, 0.5, 0.5], ["Co", "2h", 0.5, 0.5, 0.0969], ["Co", "2h", 0.5, 0.5, 0.2996], ["Ga", "2g", 0, 0, 0.1991], ["Ga", "2g", 0, 0, 0.3999]], "relaxed_in": "r²SCAN", "starting_structure": "a calculated one from the Alexandria database"}, "values": {"sites": {"Fe": {"Vzz_1e21_V_per_m2": 1.79, "asymmetry": 0.0}, "Co1": {"Vzz_1e21_V_per_m2": -1.66, "asymmetry": 0.0, "isotope": "59Co", "quadrupole_coupling_size_MHz": 16.9, "highest_NQR_line_MHz": 3.62}, "Co2": {"Vzz_1e21_V_per_m2": -2.01, "asymmetry": 0.0, "isotope": "59Co", "quadrupole_coupling_size_MHz": 20.5, "highest_NQR_line_MHz": 4.38}, "Co3": {"Vzz_1e21_V_per_m2": -1.71, "asymmetry": 0.0, "isotope": "59Co", "quadrupole_coupling_size_MHz": 17.3, "highest_NQR_line_MHz": 3.71}, "Ga1": {"Vzz_1e21_V_per_m2": -0.53, "asymmetry": 0.0, "Vzz_axis": "along c", "isotope": "69Ga", "quadrupole_coupling_size_MHz": 2.19, "highest_NQR_line_MHz": 1.09}, "Ga2": {"Vzz_1e21_V_per_m2": 0.82, "asymmetry": 0.0, "Vzz_axis": "along c", "isotope": "69Ga", "quadrupole_coupling_size_MHz": 3.41, "highest_NQR_line_MHz": 1.7}}}, "ground_state": {"method": "r²SCAN", "program": "dft", "energy_above_hull_meV_per_atom": 14, "magnetic_order": "ferrimagnetic"}, "notes_on_the_results": {"notes": ["By Löwdin's projections, Ga1's p orbital along the axis of Vzz holds 0.90 electrons, and the two across it 0.84 each on average; Ga2's p orbital along the axis of Vzz holds 0.80 electrons, and the two across it 0.82 each on average. These counts move charge from anions to cations, so they compare only between sites with like neighbours, and to about 0.03 electron. In our tests an imbalance of under 0.2 electron followed the gradient poorly.", "At Fe, Co1, Co2 and Co3, a coarser mesh of k-points may change the gradient by up to a quarter, or by 0.04 × 10²¹ V/m² where it is small."]}, "run_times": {"this_property": ["r²SCAN single point with electric field gradients, 2 runs (10 atoms, spin-polarised): 45 s (1,536 k-points) and 2.0 min (3,200 k-points) on 16 vCPUs (AMD EPYC).", "r²SCAN single point (10 atoms, 864 k-points, spin-polarised): 32 s on 16 vCPUs (AMD EPYC).", "Together these used 52 vCPU-minutes."]}}